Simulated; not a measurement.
{"formula": "La3BeVS7", "space_group": "P6_3", "property": "magnetocrystalline anisotropy and orbital moments", "method": {"name": "r²SCAN with spin–orbit coupling, in the projected form, by second variation, without the spins' canting", "program": "dft", "known_error": "Our tests hardly cover such a crystal, and so don't give its error. r²SCAN has no unique form for spins that can tilt. On 60 random magnets with small cells, in the DFT code but with older PAW data and coarser k-meshes, the spin–orbit part in its multicollinear form, which we trust less, differed from the projected form's by a median of 21%, and had the other sign for 6."}, "notes": ["These values belong to the calculated collinear order, which may well not be the real one, and another order would have others.", "The anisotropy is for 0 K, and includes the dipolar energy. We haven't tested the orbital moments against measurements.", "The remaining notes are on the crystal's structure and ground state.", "r²SCAN can choose the wrong magnetic order, or give one to a crystal that really has none."], "caution": "Some of these results are doubtful; see the notes after them.", "values": {"anisotropy_constant_MJ_per_m3": 0.046, "anisotropy_energy_meV_per_magnetic_atom": 0.077, "easy_axis": "c", "hard_axis": "[1 0.64 0]", "direction_is_clear_of_the_known_error": null, "spin_magnetisation_T": 0.09, "orbital_moments_μB": {"spins along c": {"V": -0.03}, "spins along [−0.20 1 0]": {"V": -0.022}}}, "structure": {"cell": {"a": 10.167, "c": 6.007}, "sites": [["La", "6c", 0.1419, 0.3908, 0], ["Be", "2b", "1/3", "2/3", 0.4137], ["V", "2a", 0, 0, 0.3001], ["S", "2b", "1/3", "2/3", 0.7634], ["S", "6c", 0.0799, 0.218, 0.5529], ["S", "6c", 0.1119, 0.5916, 0.2856]], "relaxed_in": "r²SCAN", "starting_structure": "a calculated one from the Materials Project"}, "ground_state": {"method": "r²SCAN", "program": "dft", "energy_above_hull_meV_per_atom": 27, "magnetic_order": "ferromagnetic", "kind_of_order_is_decided_in_this_method": false}, "notes_on_the_results": {"notes": ["These values may be far off, even in sign, since it is an insulator whose V has 2 of one spin's d orbitals, and none of the other's, over 80% full.", "Spin–orbit coupling is added to the collinear state by second variation. In r²SCAN the spin moments within atomic spheres are V 1.71 μB. Without spin–orbit coupling, and on a rough k-mesh, the gap is about 0.3 eV.", "The easiest direction comes out as c. Spins along [−0.20 1 0] cost 0.077 meV per magnetic atom more, and along [1 0.64 0], the hardest, 0.105. The barrier between the first two is K = 0.046 MJ/m³, to within about 0.003 from the k-points and their smearing. In our tests on insulators semilocal functionals have missed by as much as this K, so which direction is easiest is in some doubt. The order has less symmetry than the crystal, and these directions are for one of its domains.", "In meV per magnetic atom, the energy along [−0.20 1 0] less that along c is made of +0.054 from spin–orbit coupling in second variation and +0.023 from the dipolar fields between the atoms (without a sample's shape). Half the change in each element's spin–orbit energy is La −0.023, Be +0.000, V +0.067, S +0.010. That splits what two elements cause together equally between them, and would add up to the first part if second order were exact.", "Orbital moments are means over a site's atoms, projected on orthogonalised (Löwdin) atomic orbitals, in second variation, and positive where parallel to the atom's spin.", "The anisotropy field 2|K|/M would be 1.33 T and the hardness 2.77, but no field, magnetic hardness or energy product is given as a value where μ₀M is under 0.2 T.", "The dipolar part is summed over the spin density of the run without spin–orbit coupling. It leaves out each atom's field on itself, taking an atom to be all the points that lie nearest to it. With touching spheres as the atoms, it would be +0.021 meV per magnetic atom, in place of +0.023.", "In its projected form, r²SCAN sees the spin density only along the direction that is being tested, so a tilt of the spins away from that direction has no exchange field. Symmetry lets the spins cant when they lie along some of these directions. The projected form leaves out the energy of that canting, which can exceed the whole anisotropy, and reverse its sign. Second variation in the multicollinear form, which includes canting but can also give an ion a false anisotropy, above all one of spin ½, would make the whole energy along [−0.20 1 0] less that along c +0.098 meV per magnetic atom, in place of +0.077.", "The finest k-mesh has 360 points, with a smearing of 0.05 eV. The directions are compared by their free energies at that smearing. The PAW data and the cutoff, of 429 eV, are the defaults of the DFT code.", "The remaining notes are on the crystal's structure and ground state.", "The magnetic order is undecided, since the lowest states are too close to rank with confidence.", "A distortion to a lower symmetry shifts atoms by up to 0.02 Å, which is averaged out in the structure that is given.", "Calculated moments can open a gap as narrow as this crystal's in one that is really a metal, as r²SCAN's do in TaSe₂, though a real gap may also be wider."]}, "run_times": {"this_property": ["r²SCAN single point (24 atoms, 45 k-points, spin-polarised): 48 s on 8 vCPUs (Intel Xeon).", "NumPy and SciPy, dipolar sum over the spin density: 11 s on 8 vCPUs (Intel Xeon).", "r²SCAN single point with force-theorem magnetic anisotropy, continued from the converged state, 2 runs (24 atoms, 45 k-points, 360-point k-mesh for the non-self-consistent bands, spin-polarised): 4.9 to 6.4 min each on 8 vCPUs (Intel Xeon).", "Together these used 98 vCPU-minutes."]}}